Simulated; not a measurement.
{"formula": "C9H12O3S", "space_group": "P2_1", "property": "orbital make-up of the electronic states", "method": {"name": "r²SCAN+rVV10, with Löwdin's projections of the states", "program": "our DFT code", "known_error": "In our tests on 61 crystals, our DFT code and VASP agreed within 0.05 eV on a centre and 1 point on a share nine times in ten, but another choice of orbitals often changes a share by 10 to 60% of itself, and typically moves a centre by 0.1 eV, or by 0.3 for an early metal's d and 0.7 for a metal's p."}, "notes": ["Our DFT code projects the states on free atoms' orbitals, made orthogonal by Löwdin's method, and our own script averages over energy, so counts and shares are approximate.", "A shell's centre is the mean energy of the middle 80% of its filled states, over all its element's atoms, and its marks are the means around their 10% and 90% points. Its count includes its share of the bonds, so a formally empty shell has one too.", "What a shell has below the lowest energy that is counted, as in the 2s bands of N, O and F, is left out, so its count can be short.", "Energies are from the valence-band top, and states are counted down to −12 eV. A shell may have gaps between its marks, so its centre is a mean and needn't be a level. Weight in a distant band can pull a mark far out, and the centre too.", "The shares of the highest filled and the lowest empty state are means over any states that are degenerate with them. Those within 0.3 eV can differ, since a flatter band nearby can outweigh that state.", "The rest of the states lies in shells that aren't named, such as most elements' outer s, or in no orbital, as between the atoms.", "The remaining notes are on the crystal's structure and ground state.", "In a crystal of molecules, the gap in r²SCAN+rVV10 was typically 35 to 45% narrower than by G₀W₀ in our tests."], "structure": {"cell": {"a": 7.532, "b": 5.346, "c": 11.375, "beta": 91.19}, "sites": [["C", "2a", 0.0237, -0.006, 0.1464], ["C", "2a", 0.0309, 0.122, 0.7144], ["C", "2a", 0.0504, 0.5, 0.3833], ["C", "2a", 0.0569, 0.8342, 0.2527], ["C", "2a", 0.174, 0.4867, 0.8861], ["C", "2a", 0.2005, 0.6182, 0.4248], ["C", "2a", 0.3175, 0.5441, 0.526], ["C", "2a", 0.4519, 0.6882, 0.8722], ["C", "2a", 0.4711, 0.4051, 0.1936], ["H", "2a", 0.0023, 0.329, 0.4224], ["H", "2a", 0.0582, 0.1892, 0.1655], ["H", "2a", 0.1477, 0.0521, 0.7606], ["H", "2a", 0.1509, 0.0481, 0.003], ["H", "2a", 0.2824, 0.3559, 0.5546], ["H", "2a", 0.3025, 0.6685, 0.6016], ["H", "2a", 0.3329, 0.4327, 0.1658], ["H", "2a", 0.4577, 0.546, 0.5031], ["H", "2a", 0.4564, 0.717, 0.967], ["H", "2a", 0.4572, 0.0773, 0.8255], ["H", "2a", 0.475, 0.3727, 0.2883], ["H", "2a", 0.4823, 0.0117, 0.1475], ["O", "2a", 0.124, 0.9025, 0.0519], ["O", "2a", 0.2417, 0.3287, 0.9496], ["O", "2a", 0.2648, 0.6686, 0.8363], ["S", "2a", 0.24, 0.8836, 0.3435]], "relaxed_in": "r²SCAN+rVV10", "starting_structure": "a measured one from the Crystallography Open Database"}, "values": {"filled_shells": {"C 2p": {"electrons_per_atom": 2.8, "centre_eV": -4.89, "lower_mark_eV": -8.7, "upper_mark_eV": -1.2}, "H 1s": {"electrons_per_atom": 0.7, "centre_eV": -5.32, "lower_mark_eV": -9.9, "upper_mark_eV": -2.6}, "O 2p": {"electrons_per_atom": 4.6, "centre_eV": -4.07, "lower_mark_eV": -8.3, "upper_mark_eV": -1.2}, "S 3p": {"electrons_per_atom": 3.8, "centre_eV": -3.04, "lower_mark_eV": -7.5, "upper_mark_eV": -0.7}}, "shares_within_0.3_eV_of_the_valence_band_top_percent": {"C 2p": 87, "O 2p": 5, "H 1s": 5, "S 3p": 1, "the rest": 2}, "shares_within_0.3_eV_of_the_conduction_band_bottom_percent": {"C 2p": 63, "S 3p": 13, "O 2p": 7, "H 1s": 7, "the rest": 10}, "shares_of_the_highest_filled_state_percent": {"C 2p": 86, "H 1s": 5, "O 2p": 5, "S 3p": 2, "the rest": 2}, "shares_of_the_lowest_empty_state_percent": {"C 2p": 59, "S 3p": 12, "H 1s": 9, "O 2p": 9, "the rest": 12}}, "ground_state": {"method": "r²SCAN+rVV10", "program": "our DFT code", "energy_above_hull_meV_per_atom": 171, "magnetic_order": "none"}, "run_times": {"this_property": ["Our DFT code, r²SCAN+rVV10 single point with density of states (50 atoms, 60 k-points, 440-point k-mesh for the density of states): 2.2 min on 16 vCPUs (AMD EPYC)."]}}